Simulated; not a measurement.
{"formula": "Ir2Cu2Zn3", "space_group": "P-1", "property": "Bader charges", "method": {"name": "r²SCAN, with Bader's analysis of the density", "program": "our DFT code", "known_error": "In our tests on over 100 crystals, our DFT code's and VASP's mean charges of an element differed by 0.01 e in the median, and by about 0.3 e at most, in perchlorates, where our DFT code's match a calculation with all the electrons."}, "notes": ["A Bader charge is not an oxidation state: in a salt it's usually smaller, and in an alloy it also counts how the atoms share the space.", "Our own script averages the atoms' charges, and gives any maximum of the density on a bond between two like atoms of a non-metal or metalloid to those atoms.", "Electrons between the atoms, as in an electride, count as an atom's unless the density has a maximum there.", "The values leave out spin–orbit coupling."], "values": {"mean_charges_e": {"Ir": -0.75, "Cu": 0.09, "Zn": 0.44}, "mean_basin_volumes_Å3": {"Ir": 18.1, "Cu": 11.6, "Zn": 11.0}}, "structure": {"cell": {"a": 4.479, "b": 4.636, "c": 4.663, "alpha": 98.44, "beta": 99.16, "gamma": 100.34}, "sites": [["Ir", "2i", 0.416, 0.8662, 0.7152], ["Cu", "2i", 0.2807, 0.5702, 0.1435], ["Zn", "1a", 0, 0, 0], ["Zn", "2i", 0.1602, 0.3054, 0.5782]], "relaxed_in": "r²SCAN", "starting_structure": "a calculated one from the Alexandria database"}, "ground_state": {"method": "r²SCAN", "program": "our DFT code", "energy_above_hull_meV_per_atom": 89, "magnetic_order": "none"}, "run_times": {"this_property": ["Our DFT code, r²SCAN single point with Bader charges (7 atoms, 1,056 k-points): 30 s on 16 vCPUs (AMD EPYC)."]}}